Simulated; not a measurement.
{"formula": "VP2O7", "space_group": "Fdd2", "property": "relaxed structure and formation energy", "method": {"name": "r²SCAN+U (U = 1 eV on V)", "program": "dft", "known_error": "On oxides and halides with a U in our tests, it missed measured formation enthalpies by 0.03 eV per atom and volumes by 1% on average. Its competing phases and elements may have used one too. Put on one zero, their energies agreed within 0.13 meV per atom in nine of ten, but about one magnetic run in fifty ended in another state."}, "notes": ["A learned potential took the relaxation's first steps, and DFT finished it. No distortion of lower symmetry was looked for, except any that an order of spins or orbitals brings, so the crystal may be unstable against one.", "The hull is built from a list of measured and predicted phases of these elements, in the same method. Most of those were relaxed by a learned potential and then loosely by DFT, which in a few left the potential's cell as it was.", "The energies of the metals with a U, and of O₂, F₂ and Cl₂, each have a shift that is fitted to measured formation enthalpies.", "A label such as O1 counts that element's sites, in the structure's order.", "The formation energy is relative to V's fitted energy, black P (measured enthalpies usually start from red P or else from white P, which lies higher) and O₂'s fitted energy.", "In our tests on six oxides and oxyhalides of Ti or V with one d electron, the gap in r²SCAN with a U was 0.1 to 0.7 eV too narrow in three, but about 0.8 too wide in the three whose measured gaps are only 0.1 to 0.2 eV.", "r²SCAN+U can choose the wrong magnetic order, or give one to a crystal that really has none.", "A U can give moments to a compound with one d electron that really has none, as it does the metal SrVO₃, and VO₂, whose ions really pair."], "caution": "Some of these results are doubtful; see the notes after them.", "values": {"formation_energy_eV_per_atom": -2.433, "energy_above_hull_meV_per_atom": 28, "band_gap_eV": 2.55, "gap_is_direct": true, "least_direct_gap_eV": 2.55, "density_g_per_cm3": 2.91, "volume_Å3_per_atom": 12.84, "magnetic_order": "antiferromagnetic", "kind_of_order_is_decided_in_this_method": true, "net_moment_μB_per_formula_unit": 0.0, "dimensions_of_bonding": 3, "is_polar": true, "nearest_neighbours_Å": {"P–O": 1.48, "V–O": 1.58}, "neighbours": {"V": "5 O (1 at 1.58, 2 at 1.98 and 2 at 1.99 Å) [VO₅ square pyramid; 1 more O at 2.66 Å]", "P": "4 O at 1.48 to 1.60 Å", "O1": "1 V at 1.58 Å", "O2": "1 P at 1.48 Å and 1 V at 1.98 Å (P–O–V 162°)", "O3": "2 P at 1.59 and 1.60 Å (130° apart)", "O4": "1 P at 1.49 Å and 1 V at 1.99 Å (P–O–V 139°)"}, "lowest_mixture_of_other_formulas": [{"formula": "V2P5O16", "space_group": "P2/c", "share_of_atoms": 0.767, "formation_energy_eV_per_atom": -2.464, "structure_is_from": "the Materials Project"}, {"formula": "VO(PO4)", "space_group": "P4/n", "share_of_atoms": 0.233, "formation_energy_eV_per_atom": -2.397, "structure_is_from": "the Materials Project"}], "energy_above_that_mixture_meV_per_atom": 15}, "measured": ["Measured on VP2O7 (P21): volume 12.38 Å³/atom (diffraction)."], "structure": {"cell": {"a": 15.522, "b": 15.589, "c": 4.246}, "sites": [["V", "8a", 0, 0, 0], ["P", "16b", 0.0448, 0.2055, 0.2258], ["O", "8a", 0, 0, 0.6271], ["O", "16b", 0.029, 0.1222, 0.07], ["O", "16b", 0.0292, 0.2816, 0.9807], ["O", "16b", 0.1201, 0.4721, 0.6254]], "relaxed_in": "r²SCAN+U (U = 1 eV on V)", "before_relaxation": {"source": "a calculated one from the Open Quantum Materials Database", "space_group": "Fdd2", "cell": {"a": 15.417, "b": 15.552, "c": 4.144}, "sites": [["V", "8a", 0, 0, 0], ["P", "16b", 0.0454, 0.205, 0.2206], ["O", "8a", 0, 0, 0.606], ["O", "16b", 0.0313, 0.1229, 0.0462], ["O", "16b", 0.032, 0.284, 0.9749], ["O", "16b", 0.1201, 0.4704, 0.6381]]}}, "notes_on_the_results": {"notes": ["The lowest orders that were compared lie within 1 meV per magnetic atom of each other, so in this method the crystal would order only below about 10 K, if at all, unless other pairs of spins couple more strongly.", "Through its 5 O, V shares corners with 4 P. Through its 4 O, P shares corners with 2 V and 2 P (P–O–P 130°).", "The crystal lies 28 meV per atom above another structure of this formula, one from Alexandria in space group P-1. That structure has a formation energy of −2.462 eV per atom and 12.6 Å³ per atom, and is listed with 20 atoms in its primitive cell. On its own mesh of k-points, that structure's gap is 1.0 eV in r²SCAN+U (a full calculation may find another magnetic order, and a gap that differs by about 1 eV).", "Occupations of the d shells' natural orbitals, out of 1 for each spin, with U = 1 eV on V: V, majority 0.99, 0.37, 0.30 × 2, 0.20 and minority 0.31, 0.23 × 2, 0.20, 0.08.", "The electrons with a U may settle in several states, and this is the lowest that a search found in this cell.", "The band gap is direct, at the zone-boundary point k = (1, 1, 0). The conduction bands are as low at the zone-boundary point k = (0, 1, 0), to within 0.01 eV. Here k is in the reciprocal axes of the conventional cell."]}, "run_times": {"relaxation_and_ground_state": ["r²SCAN+U single point, 8 runs (20 atoms): from 15 s (24 k-points, spin-polarised, light settings) to 55 s (48 k-points, spin-polarised, light settings) on 4 vCPUs, summing to 3.8 min.", "r²SCAN+U single point, 5 runs (spin-polarised): from 17 s (40 atoms, 24 k-points, light settings) to 26 s (40 atoms, 40 k-points, light settings) on 16 vCPUs (AMD EPYC), summing to 1.8 min.", "r²SCAN+U search for the lowest filling of the orbitals, 2 runs (20 atoms, 24 k-points, spin-polarised, light settings): 40 to 87 s each on 4 vCPUs (Intel Xeon).", "r²SCAN+U relaxation (20 atoms, 40 k-points, spin-polarised, 7 steps): 22 s on 16 vCPUs (AMD EPYC).", "r²SCAN+U single point with band energies, 2 runs (20 atoms, 160 k-points, spin-polarised): 27 s (bands at 20 k-points) and 29 s (bands at 60 k-points) on 16 vCPUs (AMD EPYC).", "Together these used 73 vCPU-minutes."]}}